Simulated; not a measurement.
{"formula": "Ag3(CO3)2", "space_group": "P-1", "property": "orbital make-up of the electronic states", "method": {"name": "r²SCAN+rVV10, with Löwdin's projections of the states", "program": "our DFT code", "known_error": "In our tests on 61 crystals, our DFT code and VASP agreed within 0.05 eV on a centre and 1 point on a share nine times in ten, but another choice of orbitals often changes a share by 10 to 60% of itself, and typically moves a centre by 0.1 eV, or by 0.3 for an early metal's d and 0.7 for a metal's p."}, "notes": ["Our DFT code projects the states on free atoms' orbitals, made orthogonal by Löwdin's method, and our own script averages over energy, so counts and shares are approximate.", "A shell's centre is the mean energy of the middle 80% of its filled states, over all its element's atoms, and its marks are the means around their 10% and 90% points. Its count includes its share of the bonds, so a formally empty shell has one too.", "What a shell has below the lowest energy that is counted, as in the 2s bands of N, O and F, is left out, so its count can be short.", "Energies are from the valence-band top, and states are counted down to −12 eV. A shell may have gaps between its marks, so its centre is a mean and needn't be a level. Weight in a distant band can pull a mark far out, and the centre too.", "The shares of the highest filled and the lowest empty state are means over any states that are degenerate with them. Those within 0.3 eV can differ, since a flatter band nearby can outweigh that state.", "The rest of the states lies in shells that aren't named, such as most elements' outer s, or in no orbital, as between the atoms. Most metals' empty p shells aren't projected on, so their neighbours' counts and shares take in part of that weight.", "The remaining notes are on the crystal's structure and ground state.", "A non-collinear magnetic order, of which none was calculated, may be lower.", "r²SCAN+rVV10 can choose the wrong magnetic order, or give one to a crystal that really has none."], "caution": "The crystal's structure or ground state is in some doubt; see the notes after the results.", "values": {"filled_shells": {"Ag 4d": {"electrons_per_atom": 9.7, "centre_eV": -3.05, "lower_mark_eV": -4.7, "upper_mark_eV": -1.6}, "C 2p": {"electrons_per_atom": 1.4, "centre_eV": -7.33, "lower_mark_eV": -8.2, "upper_mark_eV": -5.0}, "O 2p": {"electrons_per_atom": 4.7, "centre_eV": -4.69, "lower_mark_eV": -8.6, "upper_mark_eV": -1.6}}, "shares_within_0.3_eV_of_the_valence_band_top_percent": {"O 2p": 56, "Ag 4d": 41, "the rest": 3}, "shares_within_0.3_eV_of_the_conduction_band_bottom_percent": {"O 2p": 56, "Ag 4d": 40, "the rest": 4}, "shares_of_the_highest_filled_state_percent": {"O 2p": 57, "Ag 4d": 41, "the rest": 2}, "shares_of_the_lowest_empty_state_percent": {"O 2p": 55, "Ag 4d": 40, "the rest": 5}}, "structure": {"cell": {"a": 3.222, "b": 4.6, "c": 9.381, "alpha": 92.88, "beta": 92.86, "gamma": 91.67}, "sites": [["Ag", "1a", 0, 0, 0], ["Ag", "2i", 0.2352, 0.2026, 0.5803], ["C", "2i", 0.2054, 0.2626, 0.2467], ["O", "2i", 0.0089, 0.0098, 0.2387], ["O", "2i", 0.2937, 0.3707, 0.1301], ["O", "2i", 0.3047, 0.3916, 0.3686]], "relaxed_in": "r²SCAN+rVV10", "starting_structure": "a calculated one from the Alexandria database"}, "ground_state": {"method": "r²SCAN+rVV10", "program": "our DFT code", "energy_above_hull_meV_per_atom": 24, "magnetic_order": "antiferromagnetic"}, "notes_on_the_results": {"notes": ["The remaining notes are on the crystal's structure and ground state.", "The crystal's relaxation began in space group C2/m with 11 atoms in the primitive cell, and didn't keep that symmetry.", "In r²SCAN+rVV10, a gap as narrow as this crystal's is often half the real one, or less."]}, "run_times": {"this_property": ["Our DFT code, r²SCAN+rVV10 single point with density of states (22 atoms, 108 k-points, 726-point k-mesh for the density of states, spin-polarised): 4.0 min on 16 vCPUs (Intel Xeon)."]}}